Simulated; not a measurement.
{"material": "anatase TiO₂ with 4 Sb for Ti and 1 Ti vacancy in 12 formula units, in the lowest arrangement found, stress-free", "wanted": "its permittivity, soft modes and gap, as a capacitor's dielectric", "series": ["anatase TiO₂ with 4 M for Ti and 1 Ti vacancy in 12 formula units, in the lowest arrangement found, stress-free: M changes", "anatase TiO₂ with n times 4 Sb for Ti and 1 Ti vacancy, in the lowest arrangement found, stress-free: the share changes"], "method": "Plane-wave PAW DFT in VASP 6.6.1 (a patched build, r10), at 0 K and without spin, in a neutral periodic cell, Ti₇Sb₄O₂₄. It has a cutoff of 600 eV, mostly the GW potentials, a correction for Pulay stress, and 16 k-points, moved a quarter of a step off Γ. The learned potential PET-MAD relaxed all 174 distinct arrangements of the added and missing atoms. It then searched for distortions from 222 shaken starts, and PBEsol relaxed its lowest 6 minima and went on from the lowest. The arrangements had two searches, of which the second and longer favoured symmetric ones, and replaced the first only if PBEsol put it 3 meV per formula unit lower. Each functional relaxed the atoms and the lattice itself, and went on downhill wherever a vibration at Γ was unstable, alone or with a strain, whose stiffness was taken from the learned potential. So only distortions with this cell's period were tried. PBEsol then relaxed the cell again from each minimum of a later search that had been lower, though by under 3 meV per formula unit. Its lowest may have another arrangement of the atoms, and the other functionals went on from that one. Force constants are by central differences: along all 102 directions in PBEsol, and along the soft and polar ones (18 in r²SCAN+rVV10 and 22 in the LDA) in the others, with PBEsol's between the rest. Optical permittivities and Born charges are by perturbation theory, which VASP doesn't have for meta-GGAs. So each permittivity that is labelled r²SCAN+rVV10 has that functional's structure and forces, but PBEsol's optical part and Born charges on that structure. For fields of 1 MV/cm, the atoms are relaxed at fixed strain under the field's forces on their zero-field Born charges, with the symmetry that the field leaves. Gaps are on a finer mesh through Γ. A hybrid's is for the r²SCAN+rVV10 structure, as PBEsol's gap there plus the hybrid's change from it on a coarse mesh. The dielectric-dependent hybrid is PBE0 with its share of exact exchange set to 1 over PBEsol's mean optical permittivity there.", "definitions": "Permittivities are relative and at fixed strain, for one domain with classical ions at 0 K, and have no part from moving walls, hopping defects or carriers. a, b and c are the conventional axes of the ideal anatase structure, as this cell deforms them. Where it shears them, values along a, b and c are along the three perpendicular directions that lie nearest to them. A mean is a third of the trace. A numerical range is for every force constant being 0.1 eV/Å² stiffer or softer, and a permittivity is given as over a value where a direction that carries a dipole is too flat to resolve. The permittivity between two fields is the change in electric displacement over the change in field, each applied to the relaxed cell. An axis's soft mode is the lowest transverse vibration that gives at least a tenth of the ions' permittivity along it, or else the one that gives most. Where several give about a tenth, a slight change in the forces can change which that is. A negative frequency is an imaginary one. A polar distortion is one that allows a polarisation which the ions on their ideal sites wouldn't, and may be only a dopant's off-centring. Shifts are from the nearest ideal sites, less the anions' mean shift. Their polarisation has no part from the electrons, and includes that of the atoms that move around a dopant or vacancy, which isn't ferroelectricity. Space groups hold within 0.012 Å, and coordinations are Hoppe's effective ones. A cell's framework is the bonds of the cations on Ti's sites, up to 1.3 times each one's mean length. The cell counts as its phase while it keeps most of the ideal framework's bonds, gains few others, and keeps roughly its shape, so it may be tilted, distorted, or rebuilt around a dopant.", "known_errors": ["Against measurements, where the first method is judged by marks that were set beforehand. In these checks alone, a cell with any polar distortion counts as having a 1/ε of 0, since none of the measured crystals is ferroelectric.", "1/ε of rutile, anatase, SnO₂ and GeO₂ at room temperature, in r²SCAN+rVV10, PBEsol and the LDA: 7 values are off by a mean 27%, 31% and 21%, or with signs −23%, −31% and −19% (mark 20%). That misses.", "1/ε of rutile, titanates and BaZrO₃ under 50 K, in r²SCAN+rVV10, PBEsol and the LDA: 6 values are off by a mean 32%, 49% and 31%, or with signs −27%, −49% and −2.7% (mark 20%). That misses.", "1/ε between undoped oxides or their axes, in r²SCAN+rVV10, PBEsol and the LDA: 20 changes are off by 23%, 24% and 26% of their mean size (mark 50%); the sign is right in 20, 20 and 20 of 20 (mark 80%). That passes. Scored again afterwards, with each polar cell's own permittivity: 20 changes are off by 24%, 26% and 26% of their mean size; the sign is right in 20, 19 and 20 of 20.", "1/ε with doping or alloying, in rutile, perovskites and MgO, where Al in rutile has only a sign, in r²SCAN+rVV10, PBEsol and the LDA: 7 changes are off by 132%, 122% and 136% of their mean size (mark 50%); the sign is right in 8, 5 and 7 of 10 (mark 80%). That misses. Scored again afterwards, with each polar cell's own permittivity: 7 changes are off by 62%, 72% and 63% of their mean size; the sign is right in 8, 6 and 7 of 10.", "SrTiO₃'s permittivity between ±1 MV/cm at room temperature, from a fit that is probably extrapolated, and which of two directions in rutile a field lowers more, in r²SCAN+rVV10, PBEsol and the LDA: 1 value is off by 39%, 54% and 17%, or with signs 39%, 54% and 17% (mark 30%); the sign is right in 1, 1 and 1 of 1 (mark 100%). That misses.", "Undoped oxides' soft modes at room temperature, in r²SCAN+rVV10, PBEsol and the LDA: 11 values are off by a mean 17%, 27% and 15%, or with signs −14%, −27% and −9% (mark 15%). That misses.", "Undoped oxides' lattice constants at room temperature, in r²SCAN+rVV10, PBEsol and the LDA: 12 values are off by a mean 0.2%, 0.3% and 1.2%, or with signs −0.2%, −0.3% and −1.2% (mark 0.5%). That passes.", "Undoped oxides' optical permittivity, which for the first method is PBEsol's on its structure, in r²SCAN+rVV10, PBEsol and the LDA: 7 values are off by a mean 15%, 16% and 15%, or with signs 15%, 16% and 15% (mark 10%). That misses.", "Undoped oxides' gaps, mostly optical ones, in HSE06, the dielectric-dependent hybrid, r²SCAN+rVV10, PBEsol and the LDA: 18 values are off by a mean 8%, 6%, 29%, 42% and 40%, or with signs −2.6%, 3.0%, −29%, −42% and −40% (mark 10%); 11 changes are off by 38%, 20%, 38%, 48% and 43% of their mean size (mark 50%); the sign is right in 10, 11, 10, 9 and 10 of 11 (mark 80%). That passes.", "A ferroelectric cell's permittivity is that of one frozen domain. So a dopant or strain that makes it more polar can lower it here, and yet raise it at room temperature, by bringing the Curie point nearer. No such permittivity has a check against measurements.", "A finer k-mesh moved a soft mode's force constant by up to 0.1 eV/Å² in rutile, anatase and SrTiO₃, which is about 3% of a permittivity of 100, and 30% of one of 1,000. Equivalent axes can differ by as much. Four cases were repeated whole on finer meshes, which moved their gaps by under 1%.", "In the first 63 repeats in Quantum ESPRESSO, with other potentials, PBEsol's 1/ε differed by a median 3%. Soft crystals differed more: KTaO₃'s permittivity was about 330 here and 2,500 there, and BaO's 109 and 75.", "A doped cell is one arrangement, and not an average over them. So the arrangement, and the cell's shape, can decide the sign of a change, and of a trend with the share.", "The learned potential slightly favours polar forms. Of the first 135 cells that were searched again from another seed, two ended lower, by 1 and 4 meV per formula unit. "], "static_permittivity_along_a_b_c": {"r²SCAN+rVV10": [24.4, 20.3, 15.7], "PBEsol": [25.7, 21.3, 16.2], "LDA": [22.8, 19.6, 15.4]}, "mean_static_permittivity": {"r²SCAN+rVV10": 20.1, "PBEsol": 21.1, "LDA": 19.3}, "optical_permittivity_along_a_b_c": {"PBEsol on the r²SCAN+rVV10 structure": [5.24, 5.25, 5.08], "PBEsol": [5.25, 5.26, 5.11], "LDA": [5.24, 5.25, 5.09]}, "along a (the most polarisable axis in PBEsol)": {"static_permittivity's_numerical_range": {"r²SCAN+rVV10": [24.1, 24.7], "PBEsol": [25.3, 26.0], "LDA": [22.6, 23.1]}, "permittivity_between_fields_of_±1_MV_per_cm": {"r²SCAN+rVV10": 24.4, "PBEsol": 25.6, "LDA": 22.8}, "polarisation_gained_in_each_field_uC_per_cm2": {"r²SCAN+rVV10": [2.08, 2.06], "PBEsol": [2.2, 2.16], "LDA": [1.94, 1.93]}, "energy_stored_in_each_field_J_per_cm3": {"r²SCAN+rVV10": [1.04, 1.03], "PBEsol": [1.1, 1.07], "LDA": [0.97, 0.96]}}, "soft_mode_along_a_b_c_per_cm": {"r²SCAN+rVV10": [276, 293, 443], "PBEsol": [264, 281, 259], "LDA": [270, 287, 444]}, "its_share_of_the_ions'_permittivity": {"r²SCAN+rVV10": [0.18, 0.21, 0.17], "PBEsol": [0.15, 0.1, 0.1], "LDA": [0.14, 0.14, 0.18]}, "the_cell's_lowest_and_highest_optical_vibration_per_cm": {"PBEsol": [92, 931]}, "gap_eV": {"r²SCAN+rVV10": 3.12, "PBEsol": 2.73, "LDA": 2.74, "HSE06": 4.34, "dielectric-dependent hybrid": 4.55}, "dielectric-dependent_hybrid's_share_of_exact_exchange": 0.193, "space_group": {"r²SCAN+rVV10": "P1, whose arrangement is itself polar", "PBEsol": "P1, whose arrangement is itself polar", "LDA": "P1, whose arrangement is itself polar"}, "a_b_c_A": {"r²SCAN+rVV10": [3.848, 3.86, 9.582], "PBEsol": [3.85, 3.867, 9.665], "LDA": [3.817, 3.832, 9.584]}, "angles_deg": {"r²SCAN+rVV10": [89.8, 90.3, 90.0], "PBEsol": [89.8, 90.4, 90.0], "LDA": [89.7, 90.4, 90.0]}, "volume_per_formula_unit_A3": {"r²SCAN+rVV10": 35.58, "PBEsol": 35.97, "LDA": 35.04}, "mean_polar_shift_of_Ti_along_a_b_c_A": {"r²SCAN+rVV10": [0.02, 0.023, -0.005], "PBEsol": [0.019, 0.023, -0.004], "LDA": [0.018, 0.021, -0.003]}, "polarisation_of_the_ions'_shifts_by_formal_charges_uC_per_cm2": {"r²SCAN+rVV10": 3.0, "PBEsol": 3.0, "LDA": 2.9}, "what_explains_them_in_r²SCAN+rVV10": {"by_element": {"Ti": {"mean_bond_A": 1.937, "shortest_bond_A": 1.736, "coordination": 5.5, "largest_shift_A": 0.21, "mean_PBEsol_born_charge_along_a_b_c_e": [5.53, 5.45, 5.02]}, "Sb": {"mean_bond_A": 1.975, "shortest_bond_A": 1.911, "coordination": 5.9, "largest_shift_A": 0.1, "mean_PBEsol_born_charge_along_a_b_c_e": [5.27, 5.5, 4.98]}, "O": {"largest_shift_A": 0.3, "mean_PBEsol_born_charge_along_a_b_c_e": [-2.49, -2.51, -2.29]}}, "framework's_bonds": {"ideal": 66, "lost": 0, "new": 0}, "valence_edge": {"over_the_mean_potential_at_the_oxygen_cores_eV": 122.38, "elements'_shares": {"O": 0.95}}, "conduction_edge": {"over_the_mean_potential_at_the_oxygen_cores_eV": 125.5, "elements'_shares": {"Ti": 0.91, "O": 0.07}}}, "changes": {"from": "anatase TiO₂, stress-free", "1000 over the mean static permittivity": {"r²SCAN+rVV10": 28.7, "PBEsol": 28.2, "LDA": 29.5, "methods_agree_on_the_sign": "yes"}, "the permittivity between fields of ±1 MV/cm along the most polarisable axis": {"r²SCAN+rVV10": -32.9, "PBEsol": -37.0, "LDA": -30.3, "methods_agree_on_the_sign": "yes"}, "the gap, in eV": {"r²SCAN+rVV10": 0.57, "PBEsol": 0.59, "LDA": 0.63, "HSE06": 0.65, "dielectric-dependent hybrid": 1.05, "methods_agree_on_the_sign": "yes"}}, "r²SCAN+rVV10_structure": {"cell_A": [[7.697, 0.002, -0.023], [1.912, 5.8, 4.797], [1.908, -5.78, 4.773]], "fractional_positions": {"Ti": "0.0046 0.3403 0.6527; 0.0273 0.6535 0.3218; 0.3750 0.0800 0.4077; 0.4915 0.0286 0.0058; 0.3825 0.7512 0.7529; 0.8752 0.0701 0.4308; 0.8604 0.7513 0.7480", "Sb": "0.0003 0.9978 0.0003; 0.4961 0.3349 0.6765; 0.4995 0.6593 0.3225; 0.8754 0.4224 0.0853", "O": "0.1003 0.1216 0.4675; 0.0987 0.4642 0.1276; 0.3966 0.5521 0.8587; 0.2672 0.2910 0.6254; 0.4954 0.1774 0.8487; 0.6019 0.1303 0.4618; 0.3917 0.1938 0.2174; 0.4070 0.8634 0.5368; 0.2519 0.6556 0.3234; 0.2713 0.9590 0.9608; 0.4813 0.5363 0.5350; 0.6107 0.4547 0.1191; 0.0994 0.7997 0.7902; 0.4801 0.8719 0.2059; 0.9006 0.5407 0.8673; 0.7735 0.2927 0.6234; 0.9771 0.2121 0.8757; 0.9006 0.2039 0.2101; 0.8858 0.8765 0.5454; 0.7683 0.6311 0.2990; 0.7685 0.9564 0.9624; 0.9778 0.5419 0.5422; 0.6062 0.7906 0.7950; 0.9756 0.8769 0.2134"}}, "run_times": ["a search with the learned potential PET-MAD (35 atoms): 299 s on 16 vCPUs (AMD EPYC).", "a search with the learned potential PET-MAD (35 atoms): 362 s on 32 vCPUs (AMD EPYC).", "PBEsol relaxation in VASP, 8 runs (35 atoms): 346 to 751 s each on 32 vCPUs (AMD EPYC, Intel Xeon).", "PBEsol forces on displaced atoms in VASP, 34 runs (35 atoms): 1,238 to 2,944 s each on 32 vCPUs (AMD EPYC, Intel Xeon).", "r²SCAN+rVV10 relaxation in VASP, 4 runs (35 atoms): 1,115 to 1,638 s each on 32 vCPUs (AMD EPYC, Intel Xeon).", "PBEsol permittivity and Born charges by perturbation theory in VASP, 4 runs (35 atoms): 2,991 to 5,771 s each on 32 vCPUs (AMD EPYC, Intel Xeon).", "r²SCAN+rVV10 forces on displaced atoms in VASP, 28 runs (35 atoms): 660 to 2,389 s each on 32 vCPUs (AMD EPYC, Intel Xeon).", "r²SCAN+rVV10 relaxation under constant forces in VASP, 4 runs (35 atoms): 1,585 to 1,647 s each on 32 vCPUs (AMD EPYC, Intel Xeon).", "PBEsol relaxation under constant forces in VASP, 4 runs (35 atoms): 399 to 532 s each on 32 vCPUs (AMD EPYC).", "LDA relaxation in VASP, 2 runs (35 atoms): 495 to 1,098 s each on 32 vCPUs (AMD EPYC).", "LDA forces on displaced atoms in VASP, 13 runs (35 atoms): 309 to 2,053 s each on 32 vCPUs (AMD EPYC, Intel Xeon).", "LDA permittivity and Born charges by perturbation theory in VASP, 2 runs (35 atoms): 3,483 to 3,906 s each on 32 vCPUs (Intel Xeon).", "LDA relaxation under constant forces in VASP, 4 runs (35 atoms): 328 to 928 s each on 32 vCPUs (AMD EPYC, Intel Xeon).", "r²SCAN+rVV10 levels on a fine mesh in VASP (35 atoms): 814 s on 32 vCPUs (AMD EPYC).", "PBEsol levels on a fine mesh in VASP, 2 runs (35 atoms): 544 to 639 s each on 32 vCPUs (AMD EPYC).", "LDA levels on a fine mesh in VASP (35 atoms): 430 s on 32 vCPUs (AMD EPYC).", "HSE06 single point in VASP (35 atoms): 970 s on 32 vCPUs (AMD EPYC).", "dielectric-dependent hybrid single point in VASP (35 atoms): 714 s on 32 vCPUs (Intel Xeon)."]}